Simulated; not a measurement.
{"formula": "BaPbCl4", "space_group": "P4/mmm", "property": "effective masses", "method": {"name": "r²SCAN+rVV10 without spin–orbit coupling or phonons, as the bare bands' conductivity masses, averaged over each edge's carriers at 300 K", "program": "The DFT code and BoltzTraP2 26.3.1", "known_error": "Without spin–orbit coupling, masses in compounds of Tl, Pb, Bi, Po or At can be far off, and in our tests on two lead chalcogenides were about four times the measured ones or more."}, "notes": ["A carrier's mass is the harmonic mean over directions.", "The distance to the next band is the least at one k-point, among the states within 0.1 eV of the edge.", "Spin–orbit coupling on its heavy atoms can change the masses markedly.", "The remaining notes are on the crystal's structure and ground state.", "Without spin–orbit coupling, the gap in r²SCAN+rVV10 of a halide of Tl or Pb is typically about 10% too narrow.", "With spin–orbit coupling a gap in r²SCAN+rVV10 is usually too narrow, so it needn't be nearer the real one than the gap without."], "structure": {"cell": {"a": 5.028, "c": 7.146}, "sites": [["Ba", "1a", 0, 0, 0], ["Pb", "1d", 0.5, 0.5, 0.5], ["Cl", "4i", 0, 0.5, 0.2606]], "relaxed_in": "r²SCAN+rVV10", "starting_structure": "a calculated one from the Alexandria database"}, "values": {"electron_mass_mₑ": 0.46, "electron_masses_by_direction_mₑ": {"in the ab plane": 0.36, "along c": 0.99}, "electron_density_of_states_mass_mₑ": 0.5, "effective_density_of_conduction_states_at_300_K_per_cm3": 8.7e+18, "conduction_bottom_at": "Z", "distance_to_the_next_conduction_band_eV": 1.56, "hole_mass_mₑ": 1.5, "hole_masses_by_direction_mₑ": {"in the ab plane": 1.4, "along c": 1.8}, "hole_density_of_states_mass_mₑ": 2.3, "effective_density_of_valence_states_at_300_K_per_cm3": 9e+19, "valence_top_at": "R", "distance_to_the_next_valence_band_eV": 0.61}, "ground_state": {"method": "r²SCAN+rVV10", "program": "dft", "energy_above_hull_meV_per_atom": 33, "magnetic_order": "none"}, "run_times": {"this_property": ["r²SCAN+rVV10 single point with band energies, 3 runs (6 atoms, 64 k-points): from 7 s (bands at 136 k-points) to 8 s (bands at 45 k-points) on 4 vCPUs (Intel Xeon), summing to 23 s.", "r²SCAN+rVV10 single point with band energies, 3 runs (6 atoms, 64 k-points): from 5 s (bands at 202 k-points) to 6 s (bands at 320 k-points) on 16 vCPUs, summing to 16 s.", "BoltzTraP2, band interpolation and Boltzmann transport (6 atoms, 5 bands, 382 irreducible k-points): 14 s on 4 vCPUs (Intel Xeon).", "Together these used 6.7 vCPU-minutes."]}}